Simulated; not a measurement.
{"material": "amorphous Zn₄₉Ge₂₂Hf₁₇Sn₁₂ oxide", "nominal_atomic_percent": {"Ge": 8.76, "Hf": 6.77, "O": 60.16, "Sn": 4.78, "Zn": 19.52}, "how_its_cells_were_made": "The learned potential PET-MAD-S 1.6 cooled 6 melts of about 102 atoms (starting temperature 3100 to 3700 K) at 68 to 81 K/ps, with its pressure corrected to DFT's, to 45% of their starting temperature, and then to 300 K in a few ps. VASP, in r²SCAN+rVV10 without spin, then relaxed each glass's atoms and volume at 0 K. Springs kept the hot anions from pairing. So fast a quench leaves more disorder than a real glass has, and the composition may really crystallise or unmix.", "cell": "Number 3 of 6. One cell's values scatter about the glass's.", "atoms_in_the_cell": {"Ge": 9, "Hf": 7, "O": 62, "Sn": 5, "Zn": 20}, "structure": {"method": "A learned potential's quench, last relaxed in r²SCAN+rVV10 by our DFT code.", "cubic_cell_side_angstrom": 10.824, "positions_angstrom": {"Ge": [[3.53, 5.42, 7.11], [0.38, 6.76, 4.23], [9.25, 4.82, 4.41], [5.04, 7.79, 5.8], [5.96, 6.42, 3.07], [3.74, 4.66, 10.18], [10.23, 9.41, 6.03], [1.91, 2.65, 2.88], [9.2, 1.09, 10.1]], "Hf": [[9.43, 5.91, 1.14], [9.03, 8.31, 9.12], [8.87, 2.04, 6.82], [7.46, 10.44, 5.1], [7.48, 0.58, 1.81], [6.57, 2.94, 4.38], [3.53, 2.53, 5.29]], "O": [[8.71, 0.96, 3.54], [4.39, 6.56, 2.38], [8.09, 4.74, 0.16], [1.96, 8.79, 0.15], [7.43, 1.18, 10.63], [9.2, 4.5, 2.69], [2.93, 3.9, 3.63], [9.5, 1.07, 1.08], [0.28, 7.92, 8.93], [8.49, 0.87, 8.42], [5.26, 3.43, 5.96], [1.93, 0.59, 10.0], [2.21, 6.34, 7.77], [0.69, 10.13, 4.86], [0.78, 9.93, 7.28], [10.03, 10.21, 9.95], [9.32, 7.68, 0.27], [2.84, 1.41, 2.01], [6.35, 10.65, 3.47], [9.99, 2.71, 9.76], [7.05, 1.45, 5.82], [1.95, 7.17, 3.66], [2.96, 1.29, 7.04], [10.19, 7.01, 2.81], [3.41, 9.53, 2.44], [7.21, 2.58, 2.37], [6.31, 4.77, 3.44], [5.33, 7.33, 7.5], [7.79, 3.49, 7.98], [4.87, 2.21, 3.7], [4.18, 6.1, 5.59], [4.52, 4.89, 8.52], [10.82, 2.31, 6.81], [7.33, 6.84, 2.01], [8.12, 9.46, 1.76], [3.77, 0.42, 4.91], [0.21, 7.65, 5.76], [5.21, 10.51, 8.32], [7.17, 9.0, 9.55], [10.71, 5.23, 10.56], [8.55, 3.42, 5.15], [10.23, 5.02, 7.57], [0.56, 9.96, 2.22], [2.65, 4.0, 6.52], [9.3, 0.18, 6.07], [8.41, 6.44, 8.72], [6.13, 7.57, 4.4], [0.59, 3.11, 1.86], [5.42, 0.57, 1.22], [2.9, 6.08, 10.7], [5.1, 8.08, 0.04], [5.07, 2.17, 9.05], [1.56, 2.0, 4.49], [3.13, 9.12, 8.28], [0.2, 5.04, 4.72], [8.99, 9.17, 4.55], [4.96, 3.99, 0.44], [3.42, 8.64, 5.68], [2.5, 3.43, 9.88], [8.58, 6.3, 4.99], [9.04, 8.59, 7.12], [5.85, 9.5, 6.0]], "Sn": [[5.2, 8.64, 9.0], [9.06, 4.55, 9.15], [1.31, 9.66, 9.28], [3.99, 10.36, 6.7], [4.42, 0.34, 2.95]], "Zn": [[6.94, 8.38, 0.64], [6.69, 4.13, 1.35], [2.06, 10.6, 1.07], [1.9, 8.04, 6.9], [6.59, 0.8, 8.9], [1.95, 9.19, 3.64], [1.29, 6.46, 9.65], [3.26, 5.75, 3.73], [3.1, 1.75, 8.97], [9.46, 2.56, 2.35], [5.86, 3.49, 7.85], [10.04, 9.38, 1.03], [0.76, 3.32, 10.74], [3.44, 7.83, 1.03], [1.08, 0.86, 6.15], [9.22, 6.57, 6.82], [10.29, 10.81, 3.49], [8.43, 7.94, 3.27], [0.74, 4.07, 6.66], [5.16, 2.06, 0.14]]}}, "density": {"method": "The volume that VASP's r²SCAN+rVV10 gave after the learned potential's quench.", "known_error": "It was 4% from the measured density (root mean square) in 45 oxide glasses and dense films.", "g_per_cm3": 6.28}, "thermal_conductivity": {"method": "Calculated by the harmonic theory of Allen and Feldman, in r²SCAN+rVV10 without spin, by our plane-wave PAW DFT code. That relaxed the cell's atoms again at its volume, to 0.003 eV/Å, and found its force constants by perturbation theory, at 500 eV and Γ. They were interpolated to 4×4×4 wavevectors, with the long-ranged forces of the Born charges. A mode's diffusivity sums its couplings to the others by the heat flux, and we gave that sum's delta function a Gaussian's standard deviation of 0.99 meV, which is four spacings of the lower half of the modes. The modes have Bose–Einstein statistics, and the structure is frozen at every temperature. Anharmonicity, the long free paths of sound waves, any electrons' heat and a film's interfaces are left out.", "known_error": "It usually reads low, and it failed its check on films. For about 55 bulk oxide glasses at room temperature, it gave a median 0.8 of the measured value, and 0.65 to 1.1 for eight in ten. About a quarter of those were measured as diffusivities, which we multiplied by our own heat capacities. For 19 oxide and nitride films the median was 0.8 too, but that range was 0.5 to 1.6, and it predicted the changes between one laboratory's films no better than assuming none. In–Zn and In–Ga–Zn oxides read 0.45 to 0.75, and no oxide of Hf or Zr could be checked. Other temperatures are nearly unchecked, and the cold values can be much lower still, as Si₃N₄'s was at 100 K.", "at_300_k_w_per_m_k": 0.75, "along_x_y_and_z_at_300_k_w_per_m_k": [0.742, 0.728, 0.782], "by_temperature_w_per_m_k": {"100 K": 0.412, "150 K": 0.547, "200 K": 0.64, "250 K": 0.705, "300 K": 0.75, "400 K": 0.806, "500 K": 0.838, "600 K": 0.856}}, "dielectric_response": {"method": "Perturbation theory in r²SCAN+rVV10 by our DFT code, on a shifted 2×2×2 mesh, with the ions' part from the harmonic modes at Γ. One soft mode can dominate that part in a cell.", "known_error": "These weren't themselves checked against measurements. In 356 oxide cells both constants were a median 2% above those of a method in VASP, whose static constant erred by about 25% against measured oxides. That one was 1.6 to 1.8 times too high for five of nine films with much La or Zr, and only 0.4 to 0.6 of the four highest measured constants, those of Nb₂O₅, SrTa₂O₆, LaLuO₃ and a bismuth borate.", "electronic_dielectric_constant": 3.89, "static_dielectric_constant": 13.9, "mean_born_charges_e": {"Ge": 3.54, "Hf": 4.84, "O": -2.09, "Sn": 3.93, "Zn": 2.2}}, "run_times": ["r²SCAN+rVV10 relaxation, perturbation theory with a field and Allen–Feldman sums in our DFT code (103 atoms): 683 s on 16 vCPUs (AMD EPYC)."]}